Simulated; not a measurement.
{"formula": "LiNiF4", "space_group": "C2/m", "property": "Bader charges", "method": {"name": "r²SCAN+U (U = 2.4 eV on Ni), with Bader's analysis of the density", "program": "our DFT code", "known_error": "In our tests on over 100 crystals, our DFT code's and VASP's mean charges of an element differed by 0.01 e in the median, and by about 0.3 e at most, in perchlorates, where our DFT code's match a calculation with all the electrons."}, "notes": ["A Bader charge is not an oxidation state: in a salt it's usually smaller, and in an alloy it also counts how the atoms share the space.", "Our own script averages the atoms' charges, and gives any maximum of the density on a bond between two like atoms of a non-metal or metalloid to those atoms.", "The remaining notes are on the crystal's structure and ground state.", "In our tests on five chlorides and bromides, the gap in r²SCAN with a U was up to 1.5 eV too narrow. We have tested no fluoride, whose gap may be several eV too narrow.", "r²SCAN+U can choose the wrong magnetic order, or give one to a crystal that really has none."], "structure": {"cell": {"a": 6.612, "b": 6.144, "c": 2.981, "beta": 92.84}, "sites": [["Li", "2a", 0, 0, 0], ["Ni", "2d", 0, 0.5, 0.5], ["F", "4h", 0, 0.2098, 0.5], ["F", "4i", 0.3124, 0, 0.0219]], "relaxed_in": "r²SCAN+U (U = 2.4 eV on Ni)", "starting_structure": "a calculated one, made by putting other elements into a structure from the Materials Project or the Crystallography Open Database and relaxing it with the learned potential PET-OMat"}, "values": {"mean_charges_e": {"Li": 0.92, "Ni": 1.75, "F": -0.67}, "mean_basin_volumes_Å3": {"Li": 2.9, "Ni": 7.2, "F": 12.6}}, "ground_state": {"method": "r²SCAN+U", "program": "our DFT code", "energy_above_hull_meV_per_atom": 8, "magnetic_order": "antiferromagnetic"}, "run_times": {"this_property": ["Our DFT code, r²SCAN+U single point with Bader charges (12 atoms, 7×7×7 k-mesh, spin-polarised): 28 s on 16 vCPUs (Intel Xeon)."]}}